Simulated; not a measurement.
{"material": "amorphous SiO₂/largely crystalline HfO₂ with an oxide layer of 75% V and 25% Y", "family": "dipole layers between amorphous silica and largely crystalline hafnia", "design": {"dopant": "V", "codopant": "Y", "share": 25}, "added_cations_1e14_per_cm2": {"V": 5.44, "Y": 1.81}, "method": "Learned potentials made this structure. NEP89 quenched the two films, and PET-MAD relaxed them, and then, with every mass set to 25 u, melted the middle of the stack at 5000 K, held it at 3200 K for 4.5 ps, cooled it to 1400 K in 9 ps and then to 100 K, and relaxed it. r²SCAN at 500 eV (PAW, Γ point, dipole correction) then relaxed it for up to 12 steps, towards 0.12 eV/Å. Atoms tagged 0 stayed where the potentials put them, and those tagged 2 moved as one body. The undoped stacks' and crystalline oxides' values were calculated beforehand in the DFT code, with the same PAW files. A threshold shift is the vacuum step of a blank, which is the same stack with a layer of HfO₂, less this stack's.", "check_against_measurements": "This method missed its check: for six elements, differences between mean shifts were 0.32 V off, where 0.25 was allowed and predicting no change gives 0.44. That supports a large change's direction, and not its size. The other quantities are unchecked. No measured shift was compared for V. Measured with Y alone, in other stacks: −0.14 V for 0.1 nm of its oxide, and −0.22 V for 0.7 nm (Zheng et al., IEEE Transactions on Electron Devices, 2022).", "limits": "There is no silicon channel, gate metal or fixed charge, and the layer was put at the interface by hand. The potentials have no explicit long-range electrostatics. PET-MAD's energies favour large dipoles more than r²SCAN's do, so it probably exaggerates differences between layers. The slab's free faces can set its gap. The melt's height is fixed by an assumed volume for each oxide, which the added thickness mostly repeats.", "note": "This is one small glass. Its step scatters from glass to glass by 0.6 to 1.2 V, depending on the layer, so only the mean of many is a prediction. A state's shares are as the DFT code divides it among the atoms, and another division would give other shares.", "zero_of_the_shifts": "The blank only adds HfO₂ to HfO₂, which should shift nothing, yet its vacuum step lies 0.26 ± 0.05 V from that of the stack with no layer, for an unknown cause. So the zero of these shifts is unsure by about that much, and those from the blank were mostly more negative than the measured ones.", "threshold_shift_of_all_cells_V": {"mean": -0.318, "standard_error": 0.074, "cells": 126, "mean_from_the_stack_with_no_layer": -0.05}, "r2SCAN": {"vacuum_step_hafnia_less_silica_eV": -1.386, "slab_gap_eV": 2.685, "highest_filled_state_shares": {"O": 0.96, "Si": 0.01, "Hf": 0.0, "V": 0.02, "Y": 0.01}, "lowest_empty_state_shares": {"O": 0.27, "Si": 0.01, "Hf": 0.03, "V": 0.69, "Y": 0.01}, "threshold_shift_V": 0.41, "largest_force_left_eV_per_angstrom": 0.096, "dopants": {"V": {"effective_coordination_number": 3.94, "oxygen_bond_angstrom": 1.717, "share_of_its_oxygens_on_Si": 0.24, "share_of_its_oxygens_on_Hf": 0.52}, "Y": {"effective_coordination_number": 4.98, "oxygen_bond_angstrom": 2.265, "share_of_its_oxygens_on_Si": 0.27, "share_of_its_oxygens_on_Hf": 0.36}}, "Si_O_Si_bridges": 44, "oxygens_on_one_Si": 9, "O_O_bonds": 0}, "structure_from_the_learned_potentials": {"cell_angstrom": [10.5, 10.5, 30.0], "elements": "O O O O O O Si O Si Si Si O O O O O Si Si Si O O O O O O Si Si Si O O O Si O O O O Si O O O O Si O O O O Si Si O O Si Si O O Si O O O O O Si Si Si Si O O O Si O O O Si O O Hf O O Hf O Hf O O O Hf O Hf O O O O Hf O Hf Hf Hf Hf O O O O O O Hf O O O Hf O Hf O O O O Hf O O Hf Hf O O O Hf O O Hf O Hf O O O Hf Hf O O O Hf Hf O O O O Hf O O V Y O O O O V O O O O O O V O O O V O V O O O O Y V", "tags": "10111001101101000101001001100010000101111001000010001111001111100101010121112212222122111221211121121122211112112222121221122112211122122111222111111111111111111111111111", "positions_angstrom": [[8.029, 2.723, 9.835], [5.072, 6.774, 6.523], [7.447, 5.522, 9.6], [6.949, 1.327, 14.018], [6.292, 5.617, 13.254], [7.881, 7.636, 6.186], [1.552, 8.604, 6.529], [5.11, 6.414, 10.129], [4.152, 5.15, 9.833], [4.148, 9.952, 6.361], [7.952, 9.29, 10.918], [2.96, 5.189, 10.96], [2.979, 3.093, 6.431], [3.63, 5.333, 13.688], [3.766, 5.393, 8.253], [9.77, 1.144, 8.618], [4.413, 2.364, 6.662], [6.363, 0.629, 12.694], [8.202, 1.289, 9.022], [4.855, 3.699, 10.128], [1.189, 4.68, 8.012], [5.832, 3.13, 6.354], [1.318, 8.345, 11.987], [2.469, 7.542, 7.393], [9.342, 5.638, 5.465], [1.292, 8.508, 13.599], [4.531, 2.384, 11.074], [9.357, 4.074, 5.912], [6.7, 7.83, 8.378], [0.802, 9.751, 7.392], [0.785, 6.906, 9.877], [0.252, 5.694, 8.873], [4.373, 0.968, 5.814], [9.897, 6.681, 7.873], [2.63, 5.498, 5.93], [6.974, 8.004, 10.847], [3.447, 0.871, 8.815], [7.786, 3.798, 14.42], [0.843, 9.731, 9.868], [5.935, 1.831, 11.673], [8.375, 4.524, 11.793], [7.42, 2.819, 6.634], [1.883, 1.278, 8.632], [1.494, 4.614, 13.226], [0.444, 3.66, 5.824], [4.423, 2.023, 8.25], [1.805, 4.212, 6.556], [0.62, 0.262, 8.632], [7.462, 2.284, 16.408], [3.784, 10.035, 7.954], [9.432, 7.019, 6.333], [6.34, 7.835, 6.8], [6.987, 4.956, 17.008], [9.892, 4.649, 9.736], [6.59, 6.906, 9.729], [8.65, 6.425, 14.179], [8.34, 2.939, 5.226], [7.462, 1.465, 7.567], [0.013, 9.251, 14.207], [3.811, 1.071, 10.393], [2.902, 4.468, 12.433], [8.384, 4.303, 10.178], [2.102, 5.673, 14.469], [3.541, 6.37, 6.978], [8.438, 3.956, 7.31], [7.755, 10.404, 9.714], [2.795, 9.296, 5.656], [6.838, 2.591, 14.946], [5.598, 9.187, 6.236], [3.549, 2.987, 12.242], [0.24, 7.899, 5.789], [0.471, 8.338, 10.627], [7.776, 3.008, 22.756], [8.411, 3.168, 18.796], [2.178, 6.264, 20.734], [1.571, 4.96, 18.423], [7.776, 10.009, 22.757], [3.938, 1.255, 23.253], [0.154, 1.395, 17.262], [1.272, 6.504, 24.348], [7.82, 1.257, 24.713], [10.304, 6.506, 22.954], [10.303, 3.005, 22.956], [4.938, 1.36, 19.516], [2.567, 4.754, 24.724], [1.272, 3.004, 24.349], [3.694, 8.161, 21.124], [0.557, 7.678, 17.258], [8.932, 1.336, 21.133], [7.819, 4.756, 24.711], [6.527, 3.003, 24.343], [1.123, 4.689, 21.077], [9.19, 4.755, 23.241], [2.0, 2.897, 20.691], [10.132, 8.184, 19.044], [7.837, 10.128, 20.554], [0.126, 1.254, 24.769], [9.487, 10.204, 19.219], [3.447, 2.92, 19.277], [5.38, 1.253, 24.774], [3.46, 6.652, 18.915], [6.016, 6.141, 19.714], [1.273, 10.003, 24.349], [0.126, 4.755, 24.77], [2.526, 6.508, 22.767], [8.449, 4.732, 21.159], [7.725, 2.902, 20.676], [1.255, 8.055, 20.278], [4.652, 4.701, 19.253], [10.302, 10.004, 22.958], [4.119, 9.948, 19.291], [3.651, 1.197, 21.125], [5.05, 10.004, 22.961], [6.526, 6.503, 24.342], [2.567, 1.257, 24.726], [5.379, 8.253, 24.774], [2.117, 6.451, 17.265], [9.19, 1.254, 23.241], [5.28, 3.155, 15.066], [2.525, 3.009, 22.766], [7.777, 6.508, 22.756], [7.818, 6.599, 20.616], [4.292, 4.554, 17.172], [2.567, 8.256, 24.723], [3.939, 8.254, 23.252], [9.02, 8.351, 21.055], [2.487, 9.902, 20.579], [5.38, 4.754, 24.774], [7.819, 8.256, 24.711], [6.447, 1.113, 20.805], [4.992, 8.072, 19.448], [0.903, 3.436, 17.23], [0.125, 8.253, 24.771], [5.051, 3.004, 22.961], [6.812, 10.376, 18.545], [6.527, 10.003, 24.343], [9.19, 8.254, 23.241], [4.971, 1.837, 17.473], [7.495, 9.422, 15.677], [5.943, 3.301, 19.747], [5.051, 6.503, 22.96], [3.938, 4.754, 23.253], [2.525, 10.01, 22.767], [1.156, 0.981, 20.705], [4.427, 9.361, 14.395], [9.402, 8.052, 15.49], [1.499, 4.98, 15.855], [2.698, 9.132, 14.079], [9.25, 6.484, 19.294], [5.737, 8.011, 17.497], [7.862, 5.181, 13.345], [1.139, 6.986, 14.221], [0.656, 2.697, 19.146], [7.57, 10.162, 12.215], [5.347, 7.946, 14.475], [9.632, 4.133, 16.613], [9.394, 8.575, 10.948], [0.339, 0.84, 18.853], [2.589, 2.55, 16.316], [3.216, 6.641, 15.64], [3.745, 4.9, 21.049], [7.032, 9.174, 17.255], [5.034, 10.292, 13.001], [4.212, 2.93, 16.501], [8.48, 8.342, 17.666], [4.649, 10.195, 15.752], [6.585, 8.459, 20.547], [1.523, 10.13, 18.667], [5.266, 5.992, 15.271], [8.093, 3.728, 17.227]]}, "structure_after_r2SCAN": {"cell_angstrom": [10.5, 10.5, 30.0], "elements": "O O O O O O Si O Si Si Si O O O O O Si Si Si O O O O O O Si Si Si O O O Si O O O O Si O O O O Si O O O O Si Si O O Si Si O O Si O O O O O Si Si Si Si O O O Si O O O Si O O Hf O O Hf O Hf O O O Hf O Hf O O O O Hf O Hf Hf Hf Hf O O O O O O Hf O O O Hf O Hf O O O O Hf O O Hf Hf O O O Hf O O Hf O Hf O O O Hf Hf O O O Hf Hf O O O O Hf O O V Y O O O O V O O O O O O V O O O V O V O O O O Y V", "tags": "10111001101101000101001001100010000101111001000010001111001111100101010121112212222122111221211121121122211112112222121221122112211122122111222111111111111111111111111111", "positions_angstrom": [[8.022, 2.72, 9.829], [5.072, 6.774, 6.523], [7.43, 5.504, 9.549], [6.788, 1.004, 14.108], [6.162, 5.346, 13.377], [7.881, 7.636, 6.186], [1.552, 8.604, 6.529], [5.102, 6.374, 10.137], [4.146, 5.111, 9.836], [4.148, 9.952, 6.361], [7.925, 9.259, 10.867], [2.934, 5.135, 10.941], [2.979, 3.093, 6.431], [3.495, 5.186, 13.702], [3.766, 5.393, 8.253], [9.77, 1.144, 8.618], [4.413, 2.364, 6.662], [6.268, 0.46, 12.692], [8.202, 1.289, 9.022], [4.857, 3.66, 10.159], [1.189, 4.68, 8.012], [5.832, 3.13, 6.354], [1.214, 8.293, 12.012], [2.469, 7.542, 7.393], [9.342, 5.638, 5.465], [1.157, 8.357, 13.628], [4.518, 2.337, 11.097], [9.357, 4.074, 5.912], [6.7, 7.83, 8.378], [0.802, 9.751, 7.392], [0.804, 6.906, 9.858], [0.252, 5.694, 8.873], [4.373, 0.968, 5.814], [9.897, 6.681, 7.873], [2.63, 5.498, 5.93], [6.949, 7.972, 10.834], [3.447, 0.871, 8.815], [7.722, 3.451, 14.304], [0.849, 9.728, 9.872], [5.882, 1.753, 11.761], [8.282, 4.516, 11.774], [7.42, 2.819, 6.634], [1.883, 1.278, 8.632], [1.379, 4.485, 13.127], [0.444, 3.66, 5.824], [4.423, 2.023, 8.25], [1.805, 4.212, 6.556], [0.62, 0.262, 8.632], [7.276, 2.107, 16.431], [3.784, 10.035, 7.954], [9.432, 7.019, 6.333], [6.34, 7.835, 6.8], [6.845, 4.818, 16.839], [9.88, 4.661, 9.745], [6.57, 6.881, 9.712], [8.528, 6.16, 14.258], [8.34, 2.939, 5.226], [7.462, 1.465, 7.567], [-0.14, 9.054, 14.252], [3.826, 1.032, 10.384], [2.817, 4.377, 12.393], [8.365, 4.302, 10.16], [1.947, 5.472, 14.44], [3.541, 6.37, 6.978], [8.438, 3.956, 7.31], [7.74, 10.397, 9.689], [2.795, 9.296, 5.656], [6.716, 2.344, 14.931], [5.598, 9.187, 6.236], [3.479, 2.906, 12.219], [0.24, 7.899, 5.789], [0.452, 8.328, 10.608], [7.415, 2.628, 22.714], [8.106, 3.025, 18.794], [1.834, 5.88, 20.699], [1.368, 4.556, 18.345], [7.415, 9.629, 22.714], [3.576, 0.874, 23.211], [-0.101, 1.029, 17.171], [0.911, 6.123, 24.306], [7.459, 0.876, 24.671], [9.943, 6.125, 22.912], [9.942, 2.625, 22.914], [4.63, 0.985, 19.471], [2.206, 4.374, 24.682], [0.912, 2.623, 24.306], [3.375, 7.792, 21.078], [0.232, 7.328, 17.256], [8.595, 0.971, 21.08], [7.458, 4.376, 24.669], [6.166, 2.623, 24.3], [0.781, 4.303, 21.002], [8.829, 4.374, 23.198], [1.682, 2.513, 20.636], [9.79, 7.816, 19.033], [7.515, 9.766, 20.499], [-0.235, 0.874, 24.727], [9.189, 9.858, 19.161], [3.134, 2.528, 19.222], [5.019, 0.873, 24.732], [3.15, 6.28, 18.89], [5.687, 5.755, 19.662], [0.912, 9.623, 24.307], [-0.236, 4.375, 24.728], [2.165, 6.127, 22.725], [8.12, 4.367, 21.144], [7.401, 2.547, 20.629], [0.929, 7.681, 20.245], [4.308, 4.315, 19.225], [9.941, 9.623, 22.915], [3.81, 9.57, 19.244], [3.318, 0.822, 21.076], [4.69, 9.624, 22.919], [6.165, 6.122, 24.3], [2.206, 0.877, 24.683], [5.018, 7.872, 24.732], [1.812, 6.119, 17.235], [8.829, 0.874, 23.199], [5.157, 2.905, 15.011], [2.164, 2.628, 22.723], [7.416, 6.127, 22.713], [7.479, 6.214, 20.566], [4.139, 4.196, 17.134], [2.206, 7.876, 24.68], [3.578, 7.873, 23.209], [8.686, 7.979, 21.002], [2.174, 9.529, 20.53], [5.018, 4.373, 24.731], [7.458, 7.875, 24.668], [6.119, 0.733, 20.766], [4.675, 7.692, 19.396], [0.716, 3.058, 17.143], [-0.236, 7.872, 24.728], [4.69, 2.623, 22.919], [6.51, 10.047, 18.5], [6.166, 9.622, 24.301], [8.829, 7.873, 23.198], [4.744, 1.524, 17.432], [7.283, 9.12, 15.656], [5.615, 2.932, 19.734], [4.69, 6.123, 22.917], [3.576, 4.373, 23.21], [2.164, 9.63, 22.724], [0.824, 0.6, 20.644], [4.304, 9.183, 14.316], [9.209, 7.853, 15.497], [1.3, 4.696, 15.766], [2.554, 8.998, 14.122], [8.916, 6.104, 19.246], [5.428, 7.677, 17.425], [7.741, 4.948, 13.383], [1.031, 6.814, 14.195], [0.388, 2.314, 19.048], [7.537, 10.106, 12.176], [5.128, 7.724, 14.435], [9.472, 3.847, 16.6], [9.363, 8.547, 10.858], [0.06, 0.477, 18.775], [2.418, 2.268, 16.186], [3.018, 6.388, 15.718], [3.389, 4.506, 21.018], [6.725, 8.86, 17.202], [4.956, 10.058, 12.89], [4.053, 2.606, 16.402], [8.137, 8.014, 17.677], [4.596, 10.016, 15.662], [6.263, 8.085, 20.485], [1.243, 9.765, 18.609], [5.091, 5.808, 15.363], [7.903, 3.567, 17.204]]}, "run_times": ["melt and quench of 2 cells with the learned potential PET-MAD, 64 runs (170 atoms): 2,615 to 6,395 s each on 4 vCPUs (AMD EPYC, Intel Xeon).", "r²SCAN relaxation, 128 runs (170 atoms): 99 to 728 s each on 16 vCPUs (AMD EPYC, Intel Xeon).", "HSE06 single point, 4 runs (170 atoms): 606 to 1,028 s each on 16 vCPUs (AMD EPYC, Intel Xeon)."]}